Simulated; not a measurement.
{"formula": "Nb2C", "space_group": "P-3m1", "property": "phonon spectrum", "method": {"name": "harmonic phonons by finite displacements in r²SCAN", "program": "The DFT code for the forces and phonopy 4.13 for the interpolation, with our own scripts for the force constants and sums", "known_error": "In our tests on crystals that r²SCAN makes metals without moments, the entropy at 298 K was typically 2% from the measured one and at worst 13% too low (13 crystals), the highest optical frequency at Γ, without any longitudinal shift, typically 4% and at worst 14% (14), and the zone's boundary wasn't tested."}, "notes": ["The force constants are from frozen waves at 13 distinct wavevectors, on a superlattice that is at least 12 Å across.", "The electrons are smeared by 0.15 eV, which weakens any anomaly that comes from the Fermi surface.", "The sums over the modes are given whether or not the crystal survives to each temperature, and leave out anharmonicity, thermal expansion and the electrons' part.", "The k-points can move a metal's low modes far: in our tests a denser mesh raised one by half in one metal, and made a large imaginary one real in another.", "An instability that the Fermi surface causes between the calculated wavevectors could be missed, as could a weak one to a uniform strain.", "The Debye temperature is that of a Debye spectrum with the same mean frequency, and can lie far from the usual one, which rests on the sound waves.", "The dispersion's lines are in the reciprocal axes of the conventional cell, and run from Γ up to the wave that doubles the primitive cell. A point with * is interpolated, which is least sure for the lowest branches, and can make a real mode imaginary.", "The remaining notes are on the crystal's structure and ground state.", "A real form can lie above another if it is made at high pressure or temperature. DFT can also misrank two forms, as r²SCAN puts rutile above anatase, and hcp Co above bcc."], "caution": "The crystal's structure or ground state is in some doubt; see the notes after the results.", "structure": {"cell": {"a": 3.133, "c": 4.983}, "sites": [["Nb", "2d", "1/3", "2/3", 0.2504], ["C", "1a", 0, 0, 0]], "relaxed_in": "r²SCAN", "starting_structure": "a calculated one from the Materials Project"}, "values": {"has_imaginary_modes": false, "highest_frequency_cm-1": 641, "optical_frequencies_at_gamma_cm-1": [153, 153, 288, 596, 614, 614], "frequencies_at_zone_boundary_cm-1": {"A": [80, 80, 163, 163, 203, 255, 608, 610, 610], "M": [182, 190, 197, 225, 253, 287, 558, 614, 637], "L": [186, 187, 188, 196, 260, 287, 558, 623, 628]}, "dispersion_cm-1": {"(ζ, 0, 0)": {"ζ = 0": [0, 0, 0, 153, 153, 288, 596, 614, 614], "ζ = 1/8*": [56, 63, 107, 162, 178, 282, 593, 603, 611], "ζ = 1/4": [117, 122, 179, 191, 220, 268, 583, 598, 609], "ζ = 3/8*": [165, 166, 193, 228, 248, 270, 566, 612, 621], "ζ = 1/2": [182, 190, 197, 225, 253, 287, 558, 614, 637]}, "(ζ, ζ, 0)": {"ζ = 0": [0, 0, 0, 153, 153, 288, 596, 614, 614], "ζ = 1/6*": [120, 149, 182, 214, 225, 263, 578, 604, 609], "ζ = 1/4": [175, 190, 203, 229, 238, 265, 567, 613, 638], "ζ = 1/3*": [201, 201, 218, 224, 224, 263, 568, 634, 634], "ζ = 1/2": [182, 190, 197, 225, 253, 287, 558, 614, 637]}, "(0, 0, ζ)": {"ζ = 0": [0, 0, 0, 153, 153, 288, 596, 614, 614], "ζ = 1/8*": [28, 28, 64, 157, 157, 290, 598, 614, 614], "ζ = 1/4": [53, 53, 123, 162, 162, 288, 602, 614, 614], "ζ = 3/8*": [72, 72, 164, 164, 174, 273, 606, 611, 611], "ζ = 1/2": [80, 80, 163, 163, 203, 255, 608, 610, 610]}}, "density_of_states": {"bin_width_cm-1": 40, "percent_of_modes": [0, 1, 3, 7, 24, 15, 15, 2, 0, 0, 0, 0, 0, 2, 10, 21, 0]}, "mean_frequency_cm-1": 334, "mean_frequency_by_element_cm-1": {"Nb": 207, "C": 589}, "debye_temperature_of_the_mean_frequency_K": 641, "widest_gap_cm-1": 263, "branch_groups": [{"branches": 6, "range_cm-1": [0, 291], "kinetic_energy_percent": {"Nb": 98}}, {"branches": 3, "range_cm-1": [554, 641], "kinetic_energy_percent": {"C": 97}}], "zero_point_energy_meV_per_atom": 62.2, "vibrational_free_energy_meV_per_atom": {"50 K": 62, "100 K": 61, "200 K": 51, "298 K": 34, "600 K": -55, "1000 K": -230}, "vibrational_entropy_J_per_K_mol_atoms": {"50 K": 0.8, "100 K": 4.5, "200 K": 13.2, "298 K": 20.4, "600 K": 35.6, "1000 K": 47.8}, "isochoric_heat_capacity_J_per_K_mol_atoms": {"50 K": 2.4, "100 K": 8.9, "200 K": 16.1, "298 K": 19.6, "600 K": 23.3, "1000 K": 24.3}, "isochoric_specific_heat_at_298_K_J_per_g_K": 0.298, "mean_on_site_force_constant_N_per_m": {"Nb": 260, "C": 250}, "rms_displacement_along_one_axis_at_298_K_Å": {"Nb": 0.053, "C": 0.061}, "rms_displacement_along_one_axis_at_0_K_Å": {"Nb": 0.031, "C": 0.051}, "rms_displacement_by_axis_at_298_K_Å": {"Nb": {"c": 0.051, "perpendicular to c": 0.054}, "C": {"c": 0.064, "perpendicular to c": 0.06}}}, "measured": ["Measured on NbC0.5 (alloy, rhombic): Debye temperature 662 K (calorimetric).", "Measured on Nb2C (phase not stated): Debye temperature 411 K.", "Measured on NbC0.5 (alloy, β-Nb2C): heat capacity 7.59 cal/(mol K) (298.15 K).", "Measured on Nb2C (phase not stated): heat capacity 14.48 cal/(mol K), or 20.19 J/(K·mol of atoms) (298 K).", "Measured on Nb2C (β, hexagonal): standard entropy 22.3 J/(K·mol of atoms) (298 K).", "Measured on Nb2C (Co2N type): standard entropy 15.3 cal/(mol K) (298 K).", "Measured on Nb2C (β, hexagonal): standard entropy 67 J/(mol K) (298 K)."], "ground_state": {"method": "r²SCAN", "program": "dft", "energy_above_hull_meV_per_atom": 11, "magnetic_order": "none"}, "notes_on_the_results": {"notes": ["The zone's boundary is listed only where a wave doubles the cell. The softest mode there has 95% of its kinetic energy on Nb, and moves the atoms mostly perpendicular to c.", "The remaining notes are on the crystal's structure and ground state.", "The crystal lies 11 meV per atom above another structure of this formula, one from the Materials Project in space group Pnma."]}, "run_times": {"this_property": ["r²SCAN single point (3 atoms, 4,608 k-points): 15 s on 4 vCPUs (AMD EPYC).", "r²SCAN single point, 43 runs: from 20 s (3 atoms, 4,608 k-points) to 94 s (12 atoms, 1,152 k-points) on 16 vCPUs, summing to 36 min.", "phonopy, phonon spectrum and thermal properties from given force constants (3 atoms): 3 s on 4 vCPUs (AMD EPYC).", "phonopy, phonon density of states from given force constants (3 atoms): 3 s on 4 vCPUs (AMD EPYC).", "phonopy, phonon dispersion from given force constants (3 atoms): 2 s on 4 vCPUs (AMD EPYC).", "Together these used 9.7 vCPU-hours."]}}